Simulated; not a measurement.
{"formula": "Ag2TeSeS2", "space_group": "Cmc2_1", "property": "band gap", "method": {"name": "HSE06, without phonons or spin–orbit coupling, but for the values that name the coupling", "program": "dft", "known_error": "In our tests on 80 compounds of Cu or Ag, HSE06 missed the measured gap by 0.35 eV on average, and was usually too narrow."}, "notes": ["HSE06's band edges were sought on its k-mesh, at points where the ground state's bands lie at or near their edges, and where its own levels pointed to a narrower gap. So a place that symmetry doesn't fix is usually taken from those bands, and is only rough.", "The change that spin–orbit coupling makes to the gap is from HSE06 made self-consistent with it.", "Coordinates of k are in the reciprocal axes of the conventional cell."], "caution": "The crystal's structure or ground state is in some doubt; see the notes after the results.", "structure": {"cell": {"a": 11.237, "b": 8.663, "c": 6.393}, "sites": [["Ag", "8b", 0.1672, 0.1466, 0], ["Te", "4a", 0, 0.28, 0.4544], ["Se", "4a", 0, 0.3242, 0.8464], ["S", "8b", 0.1784, 0.1342, 0.4015]], "relaxed_in": "r²SCAN+rVV10", "starting_structure": "a calculated one from the Alexandria database"}, "values": {"band_gap_eV": 1.87, "gap_type": "indirect", "valence_top_at": "near k = (0, 0.25, 0)", "conduction_bottom_at": "near k = (1, 0, 0.47)", "least_direct_gap_eV": 2.2, "least_direct_gap_at": "near k = (0, 0.33, 0)", "band_gap_with_spin_orbit_eV": 1.82, "least_direct_gap_with_spin_orbit_eV": 2.14}, "ground_state": {"method": "r²SCAN+rVV10", "program": "dft", "energy_above_hull_meV_per_atom": 67, "band_gap_eV": 1.33, "band_gap_with_spin_orbit_eV": 1.28, "magnetic_order": "none"}, "notes_on_the_results": {"notes": ["The remaining notes are on the crystal's structure and ground state.", "Another structure of this formula, one from OQMD in space group Cc, lies 63 meV per atom below the crystal."]}, "run_times": {"this_property": ["HSE06 single point with band energies, 2 runs (12 atoms): 35 s (3×3×3 k-mesh, bands at 3 k-points) and 57 s (75 k-points, bands at 10 k-points) on 16 vCPUs (Intel Xeon).", "HSE06+SOC single point with band energies (12 atoms, 3×3×3 k-mesh, bands at 3 k-points): 3.1 min on 32 vCPUs (Intel Xeon).", "Together these used 2.1 vCPU-hours."]}}